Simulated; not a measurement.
{"formula": "Ti2PdIn", "space_group": "P4/mmm", "property": "electric field gradients and quadrupole couplings", "method": {"name": "r²SCAN", "program": "our DFT code", "known_error": "In our tests on 74 crystals, none a known magnet or with a U, 83 quadrupole couplings lay typically 10% from the measured ones, but small ones can be far off, and in four salts with nearly degenerate d orbitals Fe's Mössbauer splittings were mostly 1.6 to 3 times too large."}, "notes": ["The gradients are for atoms at rest. Vzz is the tensor's principal value of largest size. A coupling is the size of eQVzz/h, for the isotope's tabulated quadrupole moment Q (Stone, IAEA, INDC(NDS)-0833, 2021).", "Spin–orbit coupling is left out, which can move the gradients at and beside In. In our tests it moved some heavy elements' by next to nothing, and Bi's in Bi₂Se₃ by over half.", "The gradient at Pd is what is left of large parts that cancel. In our repeats of gradients over 0.3 × 10²¹ V/m² that passed our other checks, our DFT code's and VASP's sizes differed by over a quarter at 3 of 36 sites of Pd and 12 of 55 of Pt.", "The gradients are those of the magnetic state, whose order, uneven filling of the orbitals or slight distortion can give a site a gradient or an asymmetry that the structure's symmetry forbids. Where it makes a site's atoms differ, the largest is given. An NQR line leaves out the hyperfine field of that order, which would split it.", "The remaining notes are on the crystal's structure and ground state.", "r²SCAN can give a metal moments that are too large, or that the real one lacks, and can choose the wrong order."], "caution": "Some of these results are doubtful; see the notes after them.", "values": {"sites": {"Ti": {"Vzz_1e21_V_per_m2": 1.47, "asymmetry": 0.0, "isotope": "49Ti", "quadrupole_coupling_size_MHz": 8.79, "highest_NQR_line_MHz": 1.88}, "Pd": {"Vzz_1e21_V_per_m2": -6.01, "asymmetry": 0.0, "isotope": "105Pd", "quadrupole_coupling_size_MHz": 96.0, "highest_NQR_line_MHz": 28.8}, "In": {"Vzz_1e21_V_per_m2": -12.9, "asymmetry": 0.0, "Vzz_axis": "along c", "isotope": "115In", "quadrupole_coupling_size_MHz": 241, "highest_NQR_line_MHz": 40.2}}}, "structure": {"cell": {"a": 2.911, "c": 8.191}, "sites": [["Ti", "2g", 0, 0, 0.2263], ["Pd", "1c", 0.5, 0.5, 0], ["In", "1d", 0.5, 0.5, 0.5]], "relaxed_in": "r²SCAN", "starting_structure": "a calculated one from the Alexandria database"}, "ground_state": {"method": "r²SCAN", "program": "our DFT code", "energy_above_hull_meV_per_atom": 25, "magnetic_order": "antiferromagnetic"}, "notes_on_the_results": {"notes": ["By Löwdin's projections, In's p orbital along the axis of Vzz holds 1.07 electrons, and the two across it 0.76 each on average. These counts move charge from anions to cations, so they compare only between sites with like neighbours, and to about 0.03 electron. In our tests such counts followed large changes of a gradient, but not always those of about 10%.", "At Ti and Pd, a coarser mesh of k-points may change the gradient by up to a quarter, or by 0.04 × 10²¹ V/m² where it is small."]}, "run_times": {"this_property": ["Our DFT code, r²SCAN single point with electric field gradients, 2 runs (4 atoms, spin-polarised): 55 s (5,488 k-points) and 7.3 min (14,400 k-points) on 16 vCPUs (Intel Xeon).", "Our DFT code, r²SCAN single point (4 atoms, 3,072 k-points, spin-polarised): 2.8 min on 4 vCPUs (Intel Xeon).", "Together these used 2.4 vCPU-hours."]}}